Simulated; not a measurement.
{"formula": "C11H14N2O5", "space_group": "P-1", "property": "Bader charges", "method": {"name": "r²SCAN+rVV10, with Bader's analysis of the density", "program": "our DFT code", "known_error": "In our tests on over 100 crystals, our DFT code's and VASP's mean charges of an element differed by 0.01 e in the median, and by about 0.3 e at most, in perchlorates, where our DFT code's match a calculation with all the electrons."}, "notes": ["Sites are numbered by element in the order of the structure's list, and are given only where an element's atoms differ by 0.05 e or more.", "A Bader charge is not an oxidation state: in a salt it's usually smaller, and in an alloy it also counts how the atoms share the space.", "Our own script averages the atoms' charges, and gives any maximum of the density on a bond between two like atoms of a non-metal or metalloid to those atoms.", "The remaining notes are on the crystal's structure and ground state.", "In a crystal of molecules, the gap in r²SCAN+rVV10 was typically 35 to 45% narrower than by G₀W₀ in our tests."], "structure": {"cell": {"a": 4.993, "b": 9.942, "c": 11.937, "alpha": 92.87, "beta": 99.21, "gamma": 92.46}, "sites": [["C", "2i", 0.0241, 0.2429, 0.0601], ["C", "2i", 0.2477, 0.3698, 0.9298], ["C", "2i", 0.2516, 0.0332, 0.6047], ["C", "2i", 0.2653, 0.5461, 0.3893], ["C", "2i", 0.3357, 1.0049, 0.8153], ["C", "2i", 0.3362, 0.4265, 0.3391], ["C", "2i", 0.3741, 0.4535, 0.7656], ["C", "2i", 0.3776, 0.6677, 0.363], ["C", "2i", 0.401, 0.0871, 0.7191], ["C", "2i", 0.4378, 0.3302, 0.7137], ["C", "2i", 0.484, 0.5745, 0.7393], ["H", "2i", 0.0339, 0.0266, 0.6069], ["H", "2i", -0.0191, 0.2975, 0.1363], ["H", "2i", 0.1609, 0.6376, 0.0682], ["H", "2i", 0.2226, 0.2007, 0.0786], ["H", "2i", 0.1312, 0.8382, 0.9643], ["H", "2i", 0.1257, 0.5448, 0.4496], ["H", "2i", 0.1168, 1.0008, 0.8156], ["H", "2i", 0.2881, 0.0972, 0.5365], ["H", "2i", 0.3131, 0.9316, 0.5861], ["H", "2i", 0.3238, 0.7601, 0.4036], ["H", "2i", 0.379, 0.9042, 0.2793], ["H", "2i", 0.4347, 0.6674, 0.7803], ["H", "2i", 0.4396, 0.049, 0.8971], ["H", "2i", 0.3986, 0.9023, 0.8027], ["O", "2i", 0.0465, 0.3027, 0.431], ["O", "2i", 0.1883, 0.4512, 0.8389], ["O", "2i", 0.3107, 0.2212, 0.7442], ["O", "2i", 0.2935, 0.1947, 0.3266], ["O", "2i", 0.4788, 0.3418, 0.9674], ["N", "2i", 0.0222, 0.3309, 0.9674], ["N", "2i", 0.2184, 0.3005, 0.3674]], "relaxed_in": "r²SCAN+rVV10", "starting_structure": "a measured one from the Crystallography Open Database"}, "values": {"mean_charges_e": {"C": 0.41, "H": 0.08, "O": -0.92, "N": -0.5}, "charges_of_unlike_sites_e": {"C1": 0.38, "C2": 2.16, "C3": -0.02, "C4": 0.02, "C5": -0.01, "C6": 0.27, "C7": 0.54, "C8": 0.01, "C9": 0.45, "C10": 0.62, "C11": 0.05, "H1": 0.03, "H2": 0.03, "H3": 0.5, "H4": 0.06, "H5": 0.04, "H6": 0.13, "H7": 0.02, "H8": 0.03, "H9": 0.05, "H10": 0.08, "H11": 0.03, "H12": 0.12, "H13": 0.02, "H14": 0.03, "O1": -0.51, "O2": -1.17, "O3": -1.15, "O4": -0.52, "O5": -1.27, "N1": -1.32, "N2": 0.31}, "mean_basin_volumes_Å3": {"C": 8.9, "H": 6.5, "O": 15.4, "N": 10.8}}, "ground_state": {"method": "r²SCAN+rVV10", "program": "our DFT code", "energy_above_hull_meV_per_atom": 293, "magnetic_order": "none"}, "notes_on_the_results": {"notes": ["The remaining notes are on the crystal's structure and ground state.", "Its volume ends 11% smaller than in the measured structure from which it began. The calculation leaves out thermal and zero-point expansion."]}, "run_times": {"this_property": ["Our DFT code, r²SCAN+rVV10 single point with Bader charges (64 atoms, 80 k-points): 56 s on 16 vCPUs (Intel Xeon)."]}}